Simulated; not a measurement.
{"formula": "Y3Rh8Zn", "space_group": "R3m", "property": "Bader charges", "method": {"name": "r²SCAN, with Bader's analysis of the density", "program": "our DFT code", "known_error": "In our tests on over 100 crystals, our DFT code's and VASP's mean charges of an element differed by 0.01 e in the median, and by about 0.3 e at most, in perchlorates, where our DFT code's match a calculation with all the electrons."}, "notes": ["Sites are numbered by element in the order of the structure's list, and are given only where an element's atoms differ by 0.05 e or more.", "A Bader charge is not an oxidation state: in a salt it's usually smaller, and in an alloy it also counts how the atoms share the space.", "Our own script averages the atoms' charges, and gives any maximum of the density on a bond between two like atoms of a non-metal or metalloid to those atoms.", "Electrons between the atoms, as in an electride, count as an atom's unless the density has a maximum there."], "structure": {"cell": {"a": 5.251, "c": 25.664}, "sites": [["Y", "3a", 0, 0, 0], ["Y", "3a", 0, 0, 0.1291], ["Y", "3a", 0, 0, 0.5132], ["Rh", "3a", 0, 0, 0.3165], ["Rh", "3a", 0, 0, 0.8168], ["Rh", "9b", 0.1669, 0.8331, 0.3994], ["Rh", "9b", 0.167, 0.833, 0.9014], ["Zn", "3a", 0, 0, 0.6383]], "relaxed_in": "r²SCAN", "starting_structure": "a calculated one from the Alexandria database"}, "values": {"mean_charges_e": {"Y": 1.7, "Rh": -0.68, "Zn": 0.33}, "charges_of_unlike_sites_e": {"Rh1": -0.56, "Rh2": -0.79, "Rh3": -0.7, "Rh4": -0.67}, "mean_basin_volumes_Å3": {"Y": 14.3, "Rh": 18.3, "Zn": 14.8}}, "ground_state": {"method": "r²SCAN", "program": "our DFT code", "energy_above_hull_meV_per_atom": 62, "magnetic_order": "none"}, "run_times": {"this_property": ["Our DFT code, r²SCAN single point with Bader charges (12 atoms, 500 k-points): 59 s on 4 vCPUs (Intel Xeon)."]}}